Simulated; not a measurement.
{"formula": "Pd4As3Se5", "space_group": "R3", "property": "electric field gradients and quadrupole couplings", "method": {"name": "r²SCAN", "program": "dft", "known_error": "In our tests on 74 crystals, 83 quadrupole couplings of various elements lay typically 10% from the measured ones, and within 25% four times in five, though small ones can be far off."}, "notes": ["The gradients are for atoms at rest. Vzz is the tensor's principal value of largest size. A coupling is the size of eQVzz/h, for the isotope's tabulated quadrupole moment Q (Stone, IAEA, INDC(NDS)-0833, 2021). A site's number counts its element's sites in the structure's order."], "caution": "Some of these results are doubtful; see the notes after them.", "structure": {"cell": {"a": 8.753, "c": 10.606}, "sites": [["Pd", "3a", 0, 0, 0], ["Pd", "9b", -0.0006, 0.4913, 0.009], ["As", "9b", 0.014, 0.2548, 0.8792], ["Se", "3a", 0, 0, 0.3943], ["Se", "3a", 0, 0, 0.6204], ["Se", "9b", 0.0924, 0.6846, 0.8035]], "relaxed_in": "r²SCAN", "starting_structure": "a calculated one, made by putting other elements into a structure from the Materials Project or the Crystallography Open Database and relaxing it with the learned potential PET-OMat"}, "values": {"sites": {"Pd1": {"Vzz_1e21_V_per_m2": null}, "Pd2": {"Vzz_1e21_V_per_m2": null}, "As": {"Vzz_1e21_V_per_m2": 14.6, "asymmetry": 0.12, "Vzz_axis": "towards a neighbouring Se", "isotope": "75As", "quadrupole_coupling_size_MHz": 110, "highest_NQR_line_MHz": 55.1}, "Se1": {"Vzz_1e21_V_per_m2": 29.7, "asymmetry": 0.0}, "Se2": {"Vzz_1e21_V_per_m2": 30.8, "asymmetry": 0.0}, "Se3": {"Vzz_1e21_V_per_m2": 13.8, "asymmetry": 0.09}}}, "ground_state": {"method": "r²SCAN", "program": "dft", "energy_above_hull_meV_per_atom": 15, "magnetic_order": "none"}, "notes_on_the_results": {"notes": ["In 10²¹ V/m², Vzz comes out as −2.07 (asymmetry 0.00) at Pd1 and +1.46 (asymmetry 0.66) at Pd2. That isn't given as a value, since it's what is left of large parts that cancel, on which our codes have disagreed.", "Among the atoms of As, Vzz lies along 3 different directions.", "By Löwdin's projections, As's p orbital along the axis of Vzz holds 0.89 electrons, and the two across it 1.17 each on average. These counts move charge from anions to cations, so they compare only between sites with like neighbours, and to about 0.03 electron. In our tests such counts followed large changes of a gradient, but not always those of about 10%.", "At Se1, Se2 and Se3, a coarser mesh of k-points may change the gradient by up to a quarter, or by 0.04 × 10²¹ V/m² where it is small."]}, "run_times": {"this_property": ["r²SCAN single point with electric field gradients, 2 runs (12 atoms): 17 s (432 k-points) and 39 s (864 k-points) on 16 vCPUs (AMD EPYC).", "r²SCAN single point (12 atoms, 432 k-points): 26 s on 16 vCPUs (AMD EPYC).", "Together these used 22 vCPU-minutes."]}}